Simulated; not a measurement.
{"formula": "La3RuPd2", "space_group": "Cmmm", "property": "plasma frequency and Fermi velocity", "method": {"name": "r²SCAN", "program": "The DFT code and BoltzTraP2 26.3.1", "known_error": "In our tests on 28 metals, its plasma frequencies missed the measured ones by 13% in the median and were mostly too high, most of all in the magnets Fe and FeSn, at 1.7 and 2.6 times the measured."}, "notes": ["BoltzTraP2 interpolated the bands from 847 irreducible k-points. The sums over the Fermi surface are at 300 K, without spin–orbit coupling. The plasma frequency is Drude's, unscreened. All electrons are taken to have one mean free path λ, which isn't calculated. Correlations that make electrons heavier are left out."], "values": {"plasma_frequency_eV": 3.51, "rms_fermi_velocity_1e5_m_per_s": 4.44, "resistivity_times_mean_free_path_1e-16_ohm_m2": 18.9, "lowest_plasma_frequency_eV": 3.28, "highest_plasma_frequency_eV": 3.71, "resistivity_times_mean_free_path_along_best_axis_1e-16_ohm_m2": 17.1, "resistivity_times_mean_free_path_along_worst_axis_1e-16_ohm_m2": 21.9}, "structure": {"cell": {"a": 5.15, "b": 15.209, "c": 7.31}, "sites": [["La", "4k", 0, 0, 0.24], ["La", "8n", 0, 0.3294, 0.2393], ["Ru", "4i", 0, 0.1707, 0], ["Pd", "2b", 0.5, 0, 0], ["Pd", "2c", 0.5, 0, 0.5], ["Pd", "4j", 0, 0.1607, 0.5]], "relaxed_in": "r²SCAN", "starting_structure": "a calculated one from the Alexandria database"}, "ground_state": {"method": "r²SCAN", "program": "dft", "energy_above_hull_meV_per_atom": 69, "magnetic_order": "none"}, "notes_on_the_results": {"notes": ["The plasma frequency is 3.71 eV along c, 3.52 along a and 3.28 along b, with a root mean square of 3.51. On their own k-mesh, these sums have 0.57 states per eV and atom at the Fermi level.", "The resistivity times λ is 17.1 × 10⁻¹⁶ Ω m² along c, 18.4 along a and 21.9 along b, with a harmonic mean of 18.9."]}, "run_times": {"this_property": ["r²SCAN single point with band energies, 7 runs (12 atoms, 160 k-points): from 24 s (bands at 60 k-points) to 47 s (bands at 320 k-points) on 16 vCPUs (Intel Xeon), summing to 4.4 min.", "BoltzTraP2, band interpolation and Boltzmann transport, 4 runs (12 atoms, 8 bands): from 3 s (60 irreducible k-points) to 5 s (847 irreducible k-points) on 4 vCPUs (AMD EPYC), summing to 14 s.", "Together these used 72 vCPU-minutes."]}}